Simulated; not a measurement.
{"series": "Adatoms on W(110) with Ge in a quarter of its top layer", "what_changes": "the adatom", "about": "These values are gathered from the members' own records, and the series may have further members that aren't given here. A pair of members is compared in the methods that have both. The methods disagree on it if two put it in opposite orders, each by more than any stated margin, and it's otherwise too close to tell if one is within that margin. Signs are counted likewise. A percentage is null where the mean size is within the margin. Agreement between methods doesn't show that they're right.", "quantities": [{"quantity": "barrier for hopping, in the easiest direction, in eV", "methods_and_checks": ["Plane-wave PAW in the DFT code. Sites and paths were searched on a learned potential that was corrected to each member's first method, and were converged in every semilocal one, while any hybrid's values are single points. A barrier for hopping is the highest saddle on the lowest route that was found from the adatom's lowest site to a copy of it, less that site's energy. On flat faces, mostly of metals, r²SCAN+rVV10's barriers have a median error of 26% against 87 measurements, which misses our mark of 20%. No strained, capped, alloyed or partly covered metal was among them."], "members": [{"member": "Cu", "r²SCAN+rVV10": 0.589, "PBEsol": 0.608, "RPBE": 0.582}, {"member": "Mo", "note": "Its own record lists a doubt, and the adatom is only metastable on the surface. A rearranged structure has an adsorption energy of -6.53 eV in r²SCAN+rVV10.", "r²SCAN+rVV10": 0.885, "PBEsol": 0.895, "RPBE": 0.871}, {"member": "Ru", "r²SCAN+rVV10": 0.835, "PBEsol": 0.869, "RPBE": 0.803}, {"member": "W", "r²SCAN+rVV10": 1.085, "PBEsol": 1.05, "RPBE": 0.988}], "agreement": {"margin": 0.02, "all methods": {"on_each_member's_sign": {"agree": 4, "disagree": 0}, "on_each_pair's_order": {"agree": 6, "disagree": 0}}, "PBEsol against r²SCAN+rVV10": {"on_each_member's_sign": {"agree": 4, "disagree": 0}, "on_each_pair's_order": {"agree": 6, "disagree": 0}, "mean_difference": 0.007, "mean_absolute_difference_as_percent_of_the_mean_size": 2.9, "mean_absolute_difference_in_changes_between_members_as_percent_of_their_mean_size": 14.0}, "RPBE against r²SCAN+rVV10": {"on_each_member's_sign": {"agree": 4, "disagree": 0}, "on_each_pair's_order": {"agree": 6, "disagree": 0}, "mean_difference": -0.0375, "mean_absolute_difference_as_percent_of_the_mean_size": 4.4, "mean_absolute_difference_in_changes_between_members_as_percent_of_their_mean_size": 18.7}}}, {"quantity": "barrier for exchange with a surface atom, in eV", "methods_and_checks": ["Plane-wave PAW in the DFT code. Sites and paths were searched on a learned potential that was corrected to each member's first method, and were converged in every semilocal one, while any hybrid's values are single points. In an exchange the adatom takes a surface atom's place, and that atom becomes the adatom. On flat faces, mostly of metals, r²SCAN+rVV10's barriers have a median error of 26% against 87 measurements, which misses our mark of 20%. No strained, capped, alloyed or partly covered metal was among them."], "members": [{"member": "Cu", "r²SCAN+rVV10": 0.413, "PBEsol": 0.446, "RPBE": 0.485}, {"member": "Mo", "note": "Its own record lists a doubt, and the adatom is only metastable on the surface. A rearranged structure has an adsorption energy of -6.53 eV in r²SCAN+rVV10.", "r²SCAN+rVV10": 0.301}, {"member": "W", "r²SCAN+rVV10": 0.22, "PBEsol": 0.221, "RPBE": 0.185}], "agreement": {"margin": 0.02, "all methods": {"on_each_member's_sign": {"agree": 2, "disagree": 0}, "on_each_pair's_order": {"agree": 1, "disagree": 0}}, "PBEsol against r²SCAN+rVV10": {"on_each_member's_sign": {"agree": 2, "disagree": 0}, "on_each_pair's_order": {"agree": 1, "disagree": 0}, "mean_difference": 0.017, "mean_absolute_difference_as_percent_of_the_mean_size": 5.4, "mean_absolute_difference_in_changes_between_members_as_percent_of_their_mean_size": 16.6}, "RPBE against r²SCAN+rVV10": {"on_each_member's_sign": {"agree": 2, "disagree": 0}, "on_each_pair's_order": {"agree": 1, "disagree": 0}, "mean_difference": 0.0185, "mean_absolute_difference_as_percent_of_the_mean_size": 16.9, "mean_absolute_difference_in_changes_between_members_as_percent_of_their_mean_size": 55.4}}}, {"quantity": "adsorption energy, in eV", "methods_and_checks": ["Plane-wave PAW in the DFT code. Sites and paths were searched on a learned potential that was corrected to each member's first method, and were converged in every semilocal one, while any hybrid's values are single points. An adsorption energy is from the clean slab and the free atom, and is negative where the atom binds. Against 26 measured adsorption energies of metal atoms, nearly all on metals, r²SCAN+rVV10's median error is 26% (0.53 eV; always guessing the measured median gives 15%), and it binds too strongly in 21. That misses our mark of 10%."], "members": [{"member": "Cu", "r²SCAN+rVV10": -3.626, "PBEsol": -3.634, "RPBE": -2.832}, {"member": "Mo", "note": "Its own record lists a doubt, and the adatom is only metastable on the surface. A rearranged structure has an adsorption energy of -6.53 eV in r²SCAN+rVV10.", "r²SCAN+rVV10": -4.331, "PBEsol": -5.406, "RPBE": -4.222}, {"member": "Ru", "r²SCAN+rVV10": -5.798, "PBEsol": -6.814, "RPBE": -5.372}, {"member": "W", "r²SCAN+rVV10": -5.925, "PBEsol": -6.741, "RPBE": -5.476}], "agreement": {"margin": 0.02, "all methods": {"on_each_member's_sign": {"agree": 4, "disagree": 0}, "on_each_pair's_order": {"agree": 5, "disagree": 1}}, "PBEsol against r²SCAN+rVV10": {"on_each_member's_sign": {"agree": 4, "disagree": 0}, "on_each_pair's_order": {"agree": 5, "disagree": 1}, "mean_difference": -0.729, "mean_absolute_difference_as_percent_of_the_mean_size": 14.8, "mean_absolute_difference_in_changes_between_members_as_percent_of_their_mean_size": 40.7}, "RPBE against r²SCAN+rVV10": {"on_each_member's_sign": {"agree": 4, "disagree": 0}, "on_each_pair's_order": {"agree": 6, "disagree": 0}, "mean_difference": 0.445, "mean_absolute_difference_as_percent_of_the_mean_size": 9.0, "mean_absolute_difference_in_changes_between_members_as_percent_of_their_mean_size": 24.8}}}]}